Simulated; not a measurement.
{"step": "SiH2Cl2* → SiH2Cl* + Cl*", "covered_by": "Si*, 16 in the cell, or 13.7 a nm²", "face": "CoSi(100)", "about": "Part of a network of reactions for the thermal atomic layer deposition of CoSi on itself. The slab was cut from the crystal at rev-vdW-DF2's lattice (a = 4.419 Å), and is 7.5 Å thick, with its lowest 50% of atoms held and Co and Si outermost. In rev-vdW-DF2 it had the lowest surface energy, by only 1 to 3%, of 29 endings of 6 low-index faces that aren't polar, each in its smallest cell, at chemical potentials midway between those of the film's equilibria with its two neighbouring solids. In rev-vdW-DF2's tests of this slab with Cl, CO and an adatom, a finer k-mesh than the energies' moved an energy of adsorption by up to 0.008 eV (0.5%), a wider cell (where the site was the same) by 0.005 eV (0.3%), and more held layers by 0.01 eV (0.7%), where the percentages are of those energies' mean size. The clean slab has no moment in rev-vdW-DF2, but r²SCAN+rVV10 has a magnetic state that is 20 meV an atom lower, which isn't used.", "method": "Plane-wave PAW DFT in our DFT code. rev-vdW-DF2 made the structures and vibrations, from starts that learned potentials proposed, and r²SCAN+rVV10, optB88-vdW and RPBE are single points on those structures. optB88-vdW is close kin to rev-vdW-DF2, so their agreement shows little. RPBE has no dispersion, so it binds large fragments too weakly, to the slab and to each other. A star marks what is adsorbed. Energies are electronic, with no zero-point energy unless they say so. PET-MAD ran with D3 dispersion. The slab is Co48Si48, with its lowest 48 atoms held, in a cell of 1.17 nm² by 27.5 Å, with a dipole correction. Its k-mesh is 2×2 shifted for structures and 3×3 for energies, which are extrapolated from a Gaussian smearing of 0.2 eV. Each energy had a search for lower electronic states. rev-vdW-DF2's also tested for a magnet, and the other methods have spin only where it found one. In a bond or a structure the slab's atoms are marked (s) and the layer's (l), and z is from the slab's highest atom under the layer alone. Atoms count as bonded within 1.22 times the sum of their covalent radii plus 0.1 Å, and hollows of different stacking aren't told apart. Wavenumbers are with the slab held still, so by the reduced mass the stretch of a bond to one of its atoms is too low, by up to about half where that atom is much the lighter. The layer is held still too, so the stretch of a heavy atom's bond to one of its light atoms can be several times too low. The layer serves as the surface. Its atoms stay near their places in the lowest arrangement found in which all touch the slab, and none of the slab's moves by over about 1.8 Å. Each energy is taken against that layer alone. Whatever the equation names is added to the whole layer. Whether such a layer would form, or last at a process's temperature, isn't tested here. Each reactant and product is at its lowest found, in a cell of its own with the whole layer. But SiH2Cl2* was sought by landing the free molecule, so a lower form may lie behind a barrier. A path may pass through such a form, and the values still count from the given one.", "the_layer_alone_in_rev-vdW-DF2": {"copies_by_their_bonds": {"Si to 1 Co and 1 Si": 6, "Si to 2 Co and 1 Si": 3, "Si to 1 Co": 2, "Si to 2 Co and 2 Si": 2, "Si to 1 Si": 2, "Si to 2 Co and 3 Si": 1}, "contacts_of_bonding_length_between_copies": {"Si–Si": 22}}, "search": "The learned potential PET-MAD began 18 scans and 40 guesses with the bonds half made, and refined the lowest. DFT tried 3 of its lowest paths, and a lower one may exist. Moves between sites are taken to be faster than the step.", "known_errors": ["Against 15 barriers of small molecules on Ru, Rh, Ir and NiAl, derived from measurements (three are those of functionals that match molecular beams, one of them RPBE), the mean absolute error was 0.41 eV (46% of the mean size) in rev-vdW-DF2, 0.50 (55%) in r²SCAN+rVV10, 0.35 (39%) in optB88-vdW and 0.16 (18%) in RPBE. On average rev-vdW-DF2 put the 7 from the gas 0.56 eV (77%) too low, the 5 splittings on the surface 0.29 eV (31%) too low and the 3 recombinations 0.28 eV (22%) too high. In rev-vdW-DF2, 29 differences between them of over 0.2 eV (0.87 on average) were 58% off, and 86% had the right sign. So rev-vdW-DF2 missed our pass mark (0.2 eV and 25%, with differences under 50% off and 85% right in sign). RPBE met it. Trends between faces are barely tested. No measured case had a halogen, a precursor or a large ligand, or was on Mo or a silicide.", "That check is of clean faces. Among spectators only two values were checked, water's binding among O on Ru and CO's barrier to burning among O on Rh (with 0.44 of a layer, against the measured 0.5), and the mean absolute error was 0.18 eV (20% of the mean size) in rev-vdW-DF2, 0.33 (37%) in r²SCAN+rVV10, 0.18 (21%) in optB88-vdW and 0.27 (30%) in RPBE. These are too few for a pass.", "A lower arrangement may exist. A fragment that is no step's reactant has seldom had such a start.", "Of 161 random states and tops on covered faces, a search twice as long from another seed found one lower by over 0.1 eV for 29 (18%), by 1.12 eV at most, and only a higher one for 25. It found one for 1 of the 2 that had none.", "In 14 random cases with no spin in the narrower cells, VASP's r²SCAN+rVV10 gave the saddles' heights over their two ends within 0.008 eV of this program's on average (1.0% of their mean size), and 0.04 eV at worst."], "outcome": "The top is a saddle that was converged on DFT's forces, with a negative curvature along its mode. DFT relaxations from its two sides gave the structures before and after it. Those could stop at 0.05 eV/Å, so either may be a shelf and no true minimum.", "top_above_the_reactants_eV": {"covered": {"rev-vdW-DF2": 0.62, "r²SCAN+rVV10": 0.73, "optB88-vdW": 0.68, "RPBE": 0.76, "range": "0.14 eV, 20% of their mean size (0.11 eV without RPBE)"}, "clean": {"rev-vdW-DF2": 0.42, "r²SCAN+rVV10": 0.46, "optB88-vdW": 0.41, "RPBE": 0.38}}, "top_above_the_free_molecule_eV": {"covered": {"rev-vdW-DF2": 0.21, "r²SCAN+rVV10": 0.32, "optB88-vdW": 0.18, "RPBE": 0.97, "range": "0.79 eV, 188% of their mean size (0.14 eV without RPBE)", "signs": "agree"}, "clean": {"rev-vdW-DF2": -1.24, "r²SCAN+rVV10": -1.42, "optB88-vdW": -1.19, "RPBE": -0.34}}, "top_above_the_products_eV": {"covered": {"rev-vdW-DF2": 1.65, "r²SCAN+rVV10": 1.78, "optB88-vdW": 1.74, "RPBE": 2.04, "range": "0.39 eV, 22% of their mean size (0.13 eV without RPBE)"}, "clean": {"rev-vdW-DF2": 0.62, "r²SCAN+rVV10": 0.74, "optB88-vdW": 0.48, "RPBE": 0.43}}, "reaction_energy_eV": {"covered": {"rev-vdW-DF2": -1.03, "r²SCAN+rVV10": -1.04, "optB88-vdW": -1.06, "RPBE": -1.29, "range": "0.26 eV, 24% of their mean size (0.03 eV without RPBE)", "signs": "agree"}, "clean": {"rev-vdW-DF2": -0.2, "r²SCAN+rVV10": -0.28, "optB88-vdW": -0.08, "RPBE": -0.05}}, "rise_of_the_top_from_the_clean_face_eV": {"rev-vdW-DF2": 1.45, "r²SCAN+rVV10": 1.74, "optB88-vdW": 1.37, "RPBE": 1.31, "range": "0.43 eV, 29% of their mean size (0.37 eV without RPBE)", "signs": "agree"}, "rates": {"about": "By transition-state theory, at kT/h over the highest in free energy of the top and the two sides, with no tunnelling, diffusion or count of equivalent paths. Where two fragments meet, a constant is per site, and is to be multiplied by both coverages. The adsorbate's atoms vibrate harmonically on a rigid slab, with imaginary modes and those under 50 cm⁻¹ raised to that, which understates the entropy of what is loosely bound. They leave out the layer's own vibrations and the entropy of its arrangements.", "°C": [200, 300, 400], "forward": {"rev-vdW-DF2_zero_point_change_to_the_top_eV": -0.03, "rev-vdW-DF2_prefactor_over_the_top_at_300_°C_per_s": "8.2e+11", "log10_rate_constant_per_s": {"rev-vdW-DF2": [5.7, 6.8, 7.6], "r²SCAN+rVV10": [4.5, 5.8, 6.7], "optB88-vdW": [5.0, 6.2, 7.1], "RPBE": [4.2, 5.6, 6.5], "range": [1.5, 1.2, 1.1], "range_without_RPBE": [1.2, 1.0, 0.9]}}, "backward": {"rev-vdW-DF2_zero_point_change_to_the_top_eV": -0.02, "rev-vdW-DF2_prefactor_over_the_top_at_300_°C_per_s": "2.2e+12", "log10_rate_constant_per_s": {"rev-vdW-DF2": [-5.0, -2.0, 0.1], "r²SCAN+rVV10": [-6.4, -3.1, -0.8], "optB88-vdW": [-6.0, -2.8, -0.6], "RPBE": [-9.2, -5.4, -2.8], "range": [4.2, 3.4, 2.9], "range_without_RPBE": [1.4, 1.1, 0.9]}}, "from_the_gas": {"about": "Of an ideal gas that is trapped at every collision, and then either leaves or takes this step, on 15 sites a nm².", "collisions_per_site_and_s_at_10_Pa": [8000.0, 7300.0, 6700.0], "log10_chance_per_collision": {"rev-vdW-DF2": [-6.2, -5.7, -5.3], "r²SCAN+rVV10": [-7.5, -6.7, -6.2], "optB88-vdW": [-5.9, -5.5, -5.1], "RPBE": [-14.3, -12.4, -11.0], "range": [8.4, 6.9, 5.9], "range_without_RPBE": [1.6, 1.2, 1.1]}}}, "in_rev-vdW-DF2": {"apart": {"SiH2Cl2*": "no bond to the slab", "Cl*": "Cl to 1 Si", "SiH2Cl*": "Si to 1 Si"}, "along_the_path": {"before": {"eV_against_the_top_on_the_structures_mesh": -0.55, "parting_Si2–Cl5_Å": 2.06, "bonded": "no bond to the slab"}, "top": {"eV_against_the_top_on_the_structures_mesh": 0.0, "parting_Si2–Cl5_Å": 2.31, "bonded": "Si to 1 Si; Cl to 1 Si"}, "after": {"eV_against_the_top_on_the_structures_mesh": -1.23, "parting_Si2–Cl5_Å": 3.76, "bonded": "Si to 1 Si; Cl to 1 Si"}}, "at_the_top": {"bonds_to_the_slab_Å": {"Si2–Si(l)": [2.6], "Cl5–Si(l)": [2.6]}, "own_bonds_Å": {"Cl1–Si2": 2.06, "Si2–H3": 1.5, "Si2–H4": 1.5, "Si2–Cl5": 2.31}, "bader_charge_e": -0.25, "bader_charges_e": {"Cl1": -0.74, "Si2": 2.38, "H3": -0.61, "H4": -0.61, "Cl5": -0.67}, "work_function_eV": {"the_layer_alone": 4.54, "with_it": 5.01}, "wavenumbers_cm-1": "131i 25 51 55 80 151 214 231 513 657 680 790 823 1931 2085", "structure_Å": "Cl1 0.00 0.00 5.55; Si2 -1.09 -0.84 4.01; H3 -1.04 -2.33 4.15; H4 -1.53 0.29 3.12; Cl5 -3.27 -0.94 4.76; Si(l) 0.38 -1.44 1.95; Si(l) -4.00 -1.49 2.32"}}, "notes": ["SiH2Cl2* is bound differently on the clean face (Si to 1 Co; H to 1 Co; Cl to 1 Co), so the two faces' values are of unlike states.", "SiH2Cl2* is taken as it lands from the gas, with no full bond from its Si to the slab. A form with one may be much lower, and may be the one in which it lands on another face.", "In RPBE the reactant lies above the free molecule at this structure, so barriers and rates from that state mean little there."], "doubts": ["Some of these results are doubtful; see the notes after them."], "notes_on_the_results": {"doubts": ["In rev-vdW-DF2 1 of 3 starts of SiH2Cl2* on the clean face didn't stay as they were. The lowest of those became SiHCl2* + H*, 0.18 eV above the given state, which may be short-lived.", "On PET-MAD 21 of 112 starts of SiH2Cl2* on the clean face broke up, so it may split as it lands. Its state is only the lowest that stayed whole."]}, "run_times": ["a search for a fragment's layers with the learned potential PET-MAD (120 atoms): 4,148 s on 16 vCPUs (AMD EPYC).", "anneals by molecular dynamics, and relaxations with a learned potential, and not DFT (112 atoms): 157 s on one shared H100.", "relaxations with a learned potential, and not DFT (112 atoms): 2 s on one shared H100.", "rev-vdW-DF2 relaxation of a slab in our DFT code, 5 runs (112 atoms): 84 to 104 s each on 16 vCPUs (AMD EPYC).", "rev-vdW-DF2 single point on a slab in our DFT code, with a search for lower electronic states, 4 runs (112 to 117 atoms): 28 to 1,699 s each on 16 vCPUs (AMD EPYC, Intel Xeon).", "a search for a fragment's poses with the learned potential PET-MAD (117 atoms): 743 s on 16 vCPUs (AMD EPYC).", "a search for a step's saddles with the learned potential PET-MAD (117 atoms): 2,617 s on 16 vCPUs (AMD EPYC).", "rev-vdW-DF2 search for a saddle and its ends in our DFT code, with the learned potential PET-MAD choosing the steps (117 atoms): 2,787 s on 16 vCPUs (Intel Xeon).", "r²SCAN+rVV10 single point on a slab in our DFT code, with a search for lower electronic states, 2 runs (112 to 117 atoms): 271 to 703 s each on 16 vCPUs (Intel Xeon).", "optB88-vdW single point on a slab in our DFT code, with a search for lower electronic states, 2 runs (112 to 117 atoms): 52 to 93 s each on 16 vCPUs (AMD EPYC, Intel Xeon).", "RPBE single point on a slab in our DFT code, with a search for lower electronic states, 2 runs (112 to 117 atoms): 97 to 127 s each on 16 vCPUs (AMD EPYC, Intel Xeon).", "rev-vdW-DF2 force constants of an adsorbate by finite differences in our DFT code (117 atoms): 624 s on 16 vCPUs (AMD EPYC)."]}